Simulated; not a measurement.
{"formula": "Ca5La", "space_group": "Amm2", "property": "orbital make-up of the electronic states", "method": {"name": "r²SCAN, with Löwdin's projections of the states", "program": "our DFT code", "known_error": "In our tests on 61 crystals, our DFT code and VASP agreed within 0.05 eV on a centre and 1 point on a share nine times in ten, but another choice of orbitals often changes a share by 10 to 60% of itself, and typically moves a centre by 0.1 eV, or by 0.3 for an early metal's d and 0.7 for a metal's p."}, "notes": ["Our DFT code projects the states on free atoms' orbitals, made orthogonal by Löwdin's method, and our own script averages over energy, so counts and shares are approximate.", "A shell's centre is the mean energy of the middle 80% of its filled states, over all its element's atoms, and its marks are the means around their 10% and 90% points. Its count includes its share of the bonds, so a formally empty shell has one too.", "Energies are from the Fermi level, and states are counted down to −12 eV, or −17 for La 5d. A shell may have gaps between its marks, so its centre is a mean and needn't be a level. Weight in a distant band can pull a mark far out, and the centre too.", "Densities of states are of both spins, and are converged to about 5%, except beside narrow peaks and in dips. Those at the Fermi level are averaged over about 0.1 eV, so beside a steep edge they take in its tail.", "The rest of the states lies in shells that aren't named, such as most elements' outer s, or in no orbital, as between the atoms. Most metals' empty p shells aren't projected on, so their neighbours' counts and shares take in part of that weight.", "The empty d shell of Ca is projected on for the shares, and not for the counts.", "The d shells of Ca and La are wide enough to take in part of the neighbours' states, so their weight in the filled states and at the Fermi level can be too high.", "The f shell of La is empty in the free atom, so its count is mixed in from other states, and its weight in the filled states and at the Fermi level depends much on the projection.", "The remaining notes are on the crystal's structure and ground state.", "r²SCAN can give a metal moments that are too large, or that the real one lacks, and can choose the wrong order."], "caution": "The crystal's structure or ground state is in some doubt; see the notes after the results.", "structure": {"cell": {"a": 6.39, "b": 3.874, "c": 20.517}, "sites": [["Ca", "2a", 0, 0, 0], ["Ca", "2a", 0, 0, 0.3313], ["Ca", "2a", 0, 0, 0.6649], ["Ca", "2b", 0.5, 0, 0.4423], ["Ca", "2b", 0.5, 0, 0.7736], ["La", "2b", 0.5, 0, 0.1095]], "relaxed_in": "r²SCAN", "starting_structure": "a calculated one from the Alexandria database"}, "values": {"filled_shells": {"La 5d": {"electrons_per_atom": 2.8, "centre_eV": -0.77, "lower_mark_eV": -1.7, "upper_mark_eV": -0.1}, "La 4f": {"electrons_per_atom": 0.1, "centre_eV": -0.57, "lower_mark_eV": -1.5, "upper_mark_eV": -0.1}}, "states_at_the_fermi_level_per_eV_per_atom": 0.77, "mean_states_per_eV_per_atom_in_ranges_from_the_fermi_level": {"−1.5 to 0 eV": 0.9, "−0.3 to 0 eV": 0.86, "0 to 0.3 eV": 1.0, "0 to 1.5 eV": 1.72}, "shares_at_the_fermi_level_percent": {"Ca 3d": 48, "La 5d": 31, "La 4f": 2, "the rest": 19}, "states_at_the_fermi_level_per_eV_per_atom_of_its_element": {"Ca 3d": 0.44, "La 5d": 1.46, "La 4f": 0.074}}, "ground_state": {"method": "r²SCAN", "program": "our DFT code", "energy_above_hull_meV_per_atom": 22, "magnetic_order": "ferromagnetic"}, "notes_on_the_results": {"notes": ["Within 1.5 eV of the Fermi level the density of states, per eV and atom and averaged over about 0.1 eV, is highest (4.59) at the upper end of that range. Within 1.5 eV of the Fermi level it is lowest (0.69) at the lower end of that range.", "The remaining notes are on the crystal's structure and ground state.", "Another structure of this formula, one from Alexandria in space group P-6m2, lies 17 meV per atom below the crystal."]}, "run_times": {"this_property": ["Our DFT code, r²SCAN single point with density of states, 2 runs (6 atoms, 486 k-points, 3,179-point k-mesh for the density of states, spin-polarised): 7.1 to 8.3 min each on 16 vCPUs (Intel Xeon).", "Of these, the runs added for the analysis of the shells (methods run: r²SCAN) used 1.9 vCPU-hours.", "Of these, the runs added for the analysis of the Fermi level (methods run: r²SCAN) used 2.2 vCPU-hours.", "A calculation may also rest on runs that weren't added for it."]}}